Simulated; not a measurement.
{"formula": "NH4NaS", "space_group": "R-3m", "property": "effective masses", "method": {"name": "r²SCAN+rVV10 without spin–orbit coupling or phonons, as the bare bands' conductivity masses, averaged over each edge's carriers at 300 K", "program": "The DFT code and BoltzTraP2 26.3.1", "known_error": "We have no test on bands as narrow as its holes', whose masses depend strongly on the functional, and whose real carriers often hop as small polarons, while in our tests the electrons' masses of 12 semiconductors were 8% off HSE06's."}, "notes": ["A carrier's mass is the harmonic mean over directions.", "The distance to the next band is the least at one k-point, among the states within 0.1 eV of the edge.", "Coordinates of k are in the reciprocal axes of the conventional cell.", "The remaining notes are on the crystal's structure and ground state.", "The gap in r²SCAN+rVV10 is typically 20 to 30% too narrow, by our tests."], "values": {"electron_mass_mₑ": 0.37, "electron_masses_by_direction_mₑ": {"in the ab plane": 0.36, "along c": 0.39}, "electron_density_of_states_mass_mₑ": 0.36, "effective_density_of_conduction_states_at_300_K_per_cm3": 5.5e+18, "conduction_bottom_at": "Γ", "distance_to_the_next_conduction_band_eV": 1.96, "hole_mass_mₑ": 4.3, "hole_masses_by_direction_mₑ": {"in the ab plane": 4.6, "along c": 3.9}, "hole_density_of_states_mass_mₑ": 10, "effective_density_of_valence_states_at_300_K_per_cm3": 8e+20, "valence_top_at": "zone-boundary point k = (0.5, 0, 0.5)", "distance_to_the_next_valence_band_eV": 0.0}, "structure": {"cell": {"a": 4.876, "c": 25.056}, "sites": [["Na", "6c", 0, 0, 0.127], ["N", "6c", 0, 0, 0.3709], ["H", "6c", 0, 0, 0.3293], ["H", "18h", 0.1157, 0.8843, 0.3867], ["S", "6c", 0, 0, 0.2375]], "relaxed_in": "r²SCAN+rVV10", "starting_structure": "a calculated one from the Alexandria database"}, "ground_state": {"method": "r²SCAN+rVV10", "program": "dft", "energy_above_hull_meV_per_atom": 17, "magnetic_order": "none"}, "run_times": {"this_property": ["r²SCAN+rVV10 single point with band energies, 2 runs (14 atoms, 64 k-points): 6 s (bands at 18 k-points) and 13 s (bands at 42 k-points) on 4 vCPUs (Intel Xeon).", "r²SCAN+rVV10 single point with band energies, 4 runs (14 atoms, 64 k-points): from 6 s (bands at 255 k-points) to 13 s (bands at 263 k-points) on 16 vCPUs, summing to 38 s.", "BoltzTraP2, band interpolation and Boltzmann transport (14 atoms, 6 bands, 538 irreducible k-points): 20 s on 4 vCPUs (Intel Xeon).", "Together these used 13 vCPU-minutes."]}}